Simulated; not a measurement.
{"formula": "MgPaUO6", "space_group": "P-31c", "property": "band gap", "method": {"name": "HSE06, without phonons or spin–orbit coupling", "program": "dft", "known_error": "We have no test on such magnets, and in our tests on four magnetic dioxides of actinides HSE06 missed the measured gap by 0.3 eV on average."}, "notes": ["The least direct gap is taken within one spin.", "Spin–orbit coupling, which is left out, splits a partly filled f shell, and may change this gap markedly.", "The remaining notes are on the crystal's structure and ground state.", "Few compounds of Pa have been made, so a missing competing phase is likelier than usual.", "A partly filled 5f shell has several states in r²SCAN, and a calculation can end in one that is up to 0.1 eV per atom above the lowest, with another gap and another ranking of the magnetic orders.", "The ground state's moments on uranium are the spins alone, without the orbital moments that spin–orbit coupling brings. The real moments on uranium, and their order, may be quite different, or they may vanish.", "r²SCAN puts the filled 5f levels of uranium too high and the empty ones too low, so the real gap may be much wider than r²SCAN's, as it was by 1.5 to 2 eV in our tests of three dioxides.", "r²SCAN can choose the wrong magnetic order, or give one to a crystal that really has none."], "caution": "The crystal's structure or ground state is in some doubt; see the notes after the results.", "structure": {"cell": {"a": 5.405, "c": 9.636}, "sites": [["Mg", "2c", "1/3", "2/3", 0.25], ["Pa", "2b", 0, 0, 0], ["U", "2d", "2/3", "1/3", 0.25], ["O", "12i", 0.0054, 0.3359, 0.1315]], "relaxed_in": "r²SCAN", "starting_structure": "a calculated one from the Alexandria database"}, "values": {"band_gap_eV": 3.73, "gap_type": "indirect", "valence_top_at": "M", "conduction_bottom_at": "Γ", "least_direct_gap_eV": 3.77, "least_direct_gap_at": "Γ", "band_gap_with_spin_orbit_eV": null}, "ground_state": {"method": "r²SCAN", "program": "dft", "energy_above_hull_meV_per_atom": 38, "band_gap_eV": 1.53, "band_gap_with_spin_orbit_eV": 1.25, "magnetic_order": "ferromagnetic", "kind_of_order_is_decided_in_this_method": false}, "notes_on_the_results": {"notes": ["Both edges belong to the majority spin.", "HSE06 with spin–orbit coupling isn't set up here for magnets. The change that the coupling makes in r²SCAN would leave a gap of 3.45 eV, but what it does to this partly filled shell there needn't hold in HSE06.", "The remaining notes are on the crystal's structure and ground state.", "The magnetic order is undecided, since the lowest states are too close to rank with confidence."]}, "run_times": {"this_property": ["HSE06 single point with band energies, 2 runs (18 atoms, 48 k-points, bands at 4 k-points, spin-polarised): 3.9 to 4.0 min each on 16 vCPUs (Intel Xeon).", "PBEsol+U single point, 2 runs (18 atoms, 12 k-points, spin-polarised): 8 to 17 s each on 4 vCPUs.", "PBEsol+U search for the lowest filling of the orbitals (18 atoms, 12 k-points, spin-polarised, light settings): 52 s on 4 vCPUs (AMD EPYC).", "Together these used 2.2 vCPU-hours."]}}